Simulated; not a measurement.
{"material": "amorphous SiO₂/largely crystalline HfO₂ with an oxide layer of 75% C and 25% La", "family": "dipole layers between amorphous silica and largely crystalline hafnia", "design": {"dopant": "La", "codopant": "C", "share": 75}, "added_cations_1e14_per_cm2": {"C": 5.44, "La": 1.81}, "method": "Learned potentials made this structure. NEP89 quenched the two films, and PET-MAD relaxed them, and then, with every mass set to 25 u, melted the middle of the stack at 5000 K, held it at 3200 K for 4.5 ps, cooled it to 1400 K in 9 ps and then to 100 K, and relaxed it. r²SCAN at 500 eV (PAW, Γ point, dipole correction) then relaxed it for up to 12 steps, towards 0.12 eV/Å. Atoms tagged 0 stayed where the potentials put them, and those tagged 2 moved as one body. The undoped stacks' and crystalline oxides' values were calculated beforehand in the DFT code, with the same PAW files. A threshold shift is the vacuum step of a blank, which is the same stack with a layer of HfO₂, less this stack's. In trials with C alone, no chain of bonds joined the silica to the hafnia in 12 of 16 cells. The shift of such a cell is that of two separate faces with the oxide between them, and not of a bonded gate stack. About half of the carbon was free CO₂.", "check_against_measurements": "This method missed its check: for six elements, differences between mean shifts were 0.32 V off, where 0.25 was allowed and predicting no change gives 0.44. That supports a large change's direction, and not its size. The other quantities are unchecked.", "limits": "There is no silicon channel, gate metal or fixed charge, and the layer was put at the interface by hand. The potentials have no explicit long-range electrostatics. PET-MAD's energies favour large dipoles more than r²SCAN's do, so it probably exaggerates differences between layers. The slab's free faces can set its gap. The melt's height is fixed by an assumed volume for each oxide, which the added thickness mostly repeats.", "note": "This is one small glass. Its step scatters from glass to glass by 0.6 to 1.2 V, depending on the layer, so only the mean of many is a prediction. A state's shares are as the DFT code divides it among the atoms, and another division would give other shares.", "zero_of_the_shifts": "The blank only adds HfO₂ to HfO₂, which should shift nothing, yet its vacuum step lies 0.26 ± 0.05 V from that of the stack with no layer, for an unknown cause. So the zero of these shifts is unsure by about that much, and those from the blank were mostly more negative than the measured ones.", "r2SCAN": {"vacuum_step_hafnia_less_silica_eV": 0.253, "slab_gap_eV": 3.773, "highest_filled_state_shares": {"O": 0.96, "Si": 0.0, "Hf": 0.04, "C": 0.0, "La": 0.0}, "lowest_empty_state_shares": {"O": 0.69, "Si": 0.25, "Hf": 0.01, "C": 0.05, "La": 0.01}, "threshold_shift_V": -1.355, "largest_force_left_eV_per_angstrom": 2.054, "dopants": {"C": {"effective_coordination_number": 2.16, "oxygen_bond_angstrom": 1.185, "share_of_its_oxygens_on_Si": 0.08, "share_of_its_oxygens_on_Hf": 0.15}, "La": {"effective_coordination_number": 5.9, "oxygen_bond_angstrom": 2.424, "share_of_its_oxygens_on_Si": 0.08, "share_of_its_oxygens_on_Hf": 0.75}}, "Si_O_Si_bridges": 47, "oxygens_on_one_Si": 2, "O_O_bonds": 0}, "structure_from_the_learned_potentials": {"cell_angstrom": [10.5, 10.5, 30.0], "elements": "O Si O Si O O Si Si O Si O Si O O O O Si O O O O Si Si O O O Si O O O O O Si O O O O Si O O O O Si O O Si Si Si O O O Si O O Si O O O O O O Si Si O O O O O Si Si Si Si O O O O O Hf O Hf O Hf O O O O Hf O O O Hf O O O Hf Hf O O O O O Hf O O O Hf O O O O O Hf Hf Hf Hf Hf Hf O O Hf O O O O Hf Hf O Hf O O Hf O Hf O O O O Hf Hf Hf O O O O O O C O O C O C C O O O O O O La C La C O O O O", "tags": "11000111100000111010100001100110101010001001010000001100100111111111110012121112111122121221121111122122122212211212212221221212222211112212121111111111111111111111111", "positions_angstrom": [[2.728, 10.234, 12.851], [6.934, 2.195, 11.173], [5.775, 4.204, 5.497], [0.482, 7.724, 6.14], [7.397, 4.171, 7.507], [2.806, 3.809, 9.955], [5.329, 0.184, 10.103], [3.531, 9.074, 13.725], [6.84, 3.477, 12.158], [7.151, 4.893, 6.06], [1.87, 5.605, 8.376], [2.647, 4.184, 8.386], [4.549, 8.046, 6.398], [10.038, 4.964, 7.372], [7.022, 2.62, 9.61], [6.95, 5.328, 10.359], [6.191, 6.635, 9.808], [0.224, 9.252, 5.596], [7.371, 7.783, 9.825], [6.677, 8.81, 7.511], [5.59, 1.276, 11.281], [1.114, 0.074, 6.049], [10.056, 5.0, 5.741], [2.691, 8.866, 8.301], [0.391, 0.531, 7.417], [1.125, 4.737, 11.873], [2.555, 3.971, 11.551], [0.072, 7.45, 7.716], [1.223, 1.496, 5.267], [10.196, 5.787, 9.9], [0.395, 1.056, 12.126], [8.544, 4.627, 5.236], [3.199, 9.935, 9.447], [0.797, 4.043, 5.26], [2.595, 2.386, 12.056], [3.434, 2.932, 5.552], [6.812, 10.305, 9.619], [5.918, 7.465, 7.029], [4.088, 4.281, 7.651], [10.306, 6.548, 5.258], [2.796, 8.88, 15.134], [8.363, 1.619, 7.602], [0.286, 5.98, 8.396], [9.84, 3.274, 10.845], [2.669, 10.062, 6.102], [7.22, 5.035, 11.931], [9.507, 0.617, 8.224], [7.537, 9.067, 8.857], [5.611, 6.534, 8.322], [2.092, 7.518, 6.088], [8.942, 9.605, 8.329], [4.738, 3.371, 6.454], [8.259, 1.388, 11.688], [9.935, 1.031, 9.701], [7.131, 2.637, 7.992], [1.788, 3.089, 7.514], [8.847, 5.304, 12.147], [5.706, 2.26, 7.225], [6.842, 6.506, 6.092], [6.126, 5.925, 12.798], [4.252, 0.605, 8.91], [9.753, 1.685, 11.132], [4.598, 6.345, 12.259], [4.882, 6.83, 10.742], [3.67, 4.975, 12.236], [4.369, 9.412, 10.531], [6.978, 10.14, 15.107], [2.076, 0.174, 10.364], [2.015, 0.842, 11.868], [10.128, 4.815, 11.21], [1.808, 2.898, 5.876], [3.081, 8.616, 6.736], [3.874, 7.594, 13.041], [1.999, 9.101, 24.76], [9.104, 4.845, 21.123], [5.5, 9.099, 24.756], [1.997, 10.165, 21.211], [2.18, 6.076, 19.334], [7.328, 5.183, 19.231], [3.75, 2.701, 24.322], [1.965, 4.933, 21.092], [3.779, 3.509, 20.528], [0.365, 1.963, 19.066], [5.321, 10.399, 17.379], [3.752, 4.171, 22.931], [7.252, 4.17, 22.94], [7.289, 3.76, 20.75], [2.008, 6.658, 24.704], [9.04, 10.114, 17.389], [0.249, 4.174, 22.943], [7.249, 2.697, 24.326], [5.795, 8.375, 15.577], [5.603, 7.951, 21.107], [8.999, 6.657, 24.711], [3.775, 8.733, 20.85], [0.233, 3.53, 20.582], [3.479, 9.84, 19.109], [9.311, 10.291, 21.032], [4.008, 7.174, 19.273], [2.003, 3.849, 24.752], [7.254, 1.444, 22.74], [5.858, 6.66, 19.768], [3.758, 6.699, 22.746], [0.242, 1.448, 22.745], [0.528, 9.838, 19.076], [5.502, 5.288, 23.228], [0.247, 9.419, 22.946], [7.252, 6.697, 22.749], [3.608, 1.953, 19.054], [3.748, 9.419, 22.939], [8.998, 3.848, 24.76], [9.156, 6.056, 18.963], [1.998, 0.875, 19.607], [3.751, 7.95, 24.332], [0.256, 8.782, 20.858], [0.249, 7.952, 24.339], [9.0, 5.289, 23.236], [5.067, 10.418, 21.059], [5.501, 1.405, 24.692], [7.25, 7.949, 24.336], [3.748, 1.444, 22.74], [9.434, 7.552, 20.114], [7.252, 9.416, 22.941], [5.501, 6.655, 24.705], [9.236, 0.655, 19.251], [0.248, 2.701, 24.33], [5.73, 2.579, 20.216], [5.501, 0.033, 23.223], [0.252, 6.7, 22.754], [8.998, 9.1, 24.764], [1.998, 0.036, 23.229], [5.497, 3.847, 24.752], [7.108, 9.532, 17.299], [7.703, 2.516, 15.759], [0.337, 4.921, 19.044], [8.755, 2.516, 20.165], [1.998, 1.409, 24.696], [8.998, 0.036, 23.229], [5.244, 0.743, 19.299], [2.003, 5.29, 23.23], [1.999, 2.476, 20.903], [8.996, 1.406, 24.703], [3.525, 4.652, 18.989], [5.47, 4.988, 21.083], [7.232, 0.338, 18.956], [1.818, 7.229, 17.691], [5.966, 9.426, 14.859], [5.532, 2.972, 15.081], [9.292, 7.038, 17.298], [9.296, 5.978, 14.867], [1.939, 7.67, 20.626], [3.302, 5.08, 15.718], [9.314, 9.225, 13.302], [6.52, 7.891, 18.277], [2.47, 4.324, 15.467], [0.566, 1.383, 15.479], [10.282, 6.573, 14.675], [8.315, 5.399, 15.034], [8.716, 8.983, 12.347], [3.924, 8.395, 17.181], [6.619, 2.743, 15.408], [0.248, 8.615, 16.757], [0.162, 2.293, 14.885], [4.132, 5.861, 15.958], [5.089, 9.772, 13.94], [10.268, 3.206, 14.29], [9.925, 9.45, 14.267]]}, "structure_after_r2SCAN": {"cell_angstrom": [10.5, 10.5, 30.0], "elements": "O Si O Si O O Si Si O Si O Si O O O O Si O O O O Si Si O O O Si O O O O O Si O O O O Si O O O O Si O O Si Si Si O O O Si O O Si O O O O O O Si Si O O O O O Si Si Si Si O O O O O Hf O Hf O Hf O O O O Hf O O O Hf O O O Hf Hf O O O O O Hf O O O Hf O O O O O Hf Hf Hf Hf Hf Hf O O Hf O O O O Hf Hf O Hf O O Hf O Hf O O O O Hf Hf Hf O O O O O O C O O C O C C O O O O O O La C La C O O O O", "tags": "11000111100000111010100001100110101010001001010000001100100111111111110012121112111122121221121111122122122212211212212221221212222211112212121111111111111111111111111", "positions_angstrom": [[2.631, 10.183, 12.775], [6.912, 2.179, 11.168], [5.775, 4.204, 5.497], [0.482, 7.724, 6.14], [7.397, 4.171, 7.507], [2.787, 3.785, 9.941], [5.315, 0.169, 10.104], [3.441, 9.006, 13.617], [6.834, 3.467, 12.134], [7.151, 4.893, 6.06], [1.87, 5.605, 8.376], [2.647, 4.184, 8.386], [4.549, 8.046, 6.398], [10.038, 4.964, 7.372], [7.009, 2.612, 9.602], [6.983, 5.317, 10.339], [6.21, 6.618, 9.802], [0.224, 9.252, 5.596], [7.381, 7.771, 9.805], [6.677, 8.81, 7.511], [5.565, 1.27, 11.266], [1.114, 0.074, 6.049], [10.056, 5.0, 5.741], [2.691, 8.866, 8.301], [0.391, 0.531, 7.417], [1.107, 4.691, 11.869], [2.541, 3.933, 11.541], [0.072, 7.45, 7.716], [1.223, 1.496, 5.267], [10.198, 5.777, 9.895], [0.359, 1.055, 12.103], [8.544, 4.627, 5.236], [3.188, 9.944, 9.438], [0.797, 4.043, 5.26], [2.574, 2.355, 12.032], [3.434, 2.932, 5.552], [6.797, 10.289, 9.622], [5.918, 7.465, 7.029], [4.088, 4.281, 7.651], [10.306, 6.548, 5.258], [2.687, 8.756, 14.992], [8.363, 1.619, 7.602], [0.286, 5.98, 8.396], [9.796, 3.267, 10.829], [2.669, 10.062, 6.102], [7.22, 5.02, 11.919], [9.507, 0.617, 8.224], [7.537, 9.067, 8.857], [5.611, 6.534, 8.322], [2.092, 7.518, 6.088], [8.942, 9.605, 8.329], [4.738, 3.371, 6.454], [8.232, 1.363, 11.669], [9.929, 1.036, 9.691], [7.131, 2.637, 7.992], [1.788, 3.089, 7.514], [8.844, 5.29, 12.14], [5.706, 2.26, 7.225], [6.842, 6.506, 6.092], [6.117, 5.899, 12.772], [4.254, 0.595, 8.897], [9.721, 1.679, 11.124], [4.584, 6.294, 12.227], [4.889, 6.782, 10.714], [3.674, 4.915, 12.206], [4.343, 9.4, 10.517], [6.931, 10.054, 14.822], [2.048, 0.192, 10.31], [1.966, 0.828, 11.83], [10.116, 4.799, 11.201], [1.808, 2.898, 5.876], [3.081, 8.616, 6.736], [3.805, 7.531, 12.938], [1.907, 8.955, 24.431], [9.021, 4.66, 20.787], [5.407, 8.953, 24.427], [1.904, 9.987, 20.876], [2.099, 5.852, 19.049], [7.24, 4.986, 18.918], [3.658, 2.555, 23.993], [1.896, 4.722, 20.784], [3.69, 3.296, 20.215], [0.256, 1.77, 18.747], [5.262, 10.224, 17.058], [3.66, 4.025, 22.602], [7.159, 4.024, 22.611], [7.202, 3.568, 20.45], [1.916, 6.512, 24.375], [8.979, 9.918, 17.081], [0.157, 4.028, 22.614], [7.157, 2.551, 23.997], [5.783, 8.243, 15.244], [5.527, 7.809, 20.828], [8.907, 6.511, 24.382], [3.686, 8.539, 20.565], [0.139, 3.298, 20.283], [3.408, 9.618, 18.792], [9.211, 10.079, 20.72], [3.949, 6.923, 19.033], [1.911, 3.703, 24.423], [7.161, 1.298, 22.411], [5.811, 6.495, 19.522], [3.666, 6.553, 22.416], [0.15, 1.302, 22.416], [0.433, 9.624, 18.78], [5.41, 5.142, 22.899], [0.155, 9.273, 22.617], [7.16, 6.551, 22.42], [3.533, 1.752, 18.741], [3.656, 9.273, 22.61], [8.905, 3.702, 24.431], [9.087, 5.792, 18.654], [1.912, 0.666, 19.246], [3.659, 7.804, 24.003], [0.175, 8.576, 20.57], [0.157, 7.806, 24.01], [8.907, 5.143, 22.906], [4.97, 10.252, 20.74], [5.408, 1.259, 24.363], [7.157, 7.803, 24.007], [3.656, 1.298, 22.411], [9.407, 7.342, 19.724], [7.159, 9.27, 22.612], [5.409, 6.509, 24.376], [9.14, 0.454, 18.962], [0.156, 2.555, 24.001], [5.661, 2.399, 19.865], [5.408, -0.113, 22.894], [0.159, 6.554, 22.425], [8.905, 8.954, 24.435], [1.906, -0.11, 22.9], [5.405, 3.701, 24.423], [7.048, 9.35, 17.031], [7.772, 2.255, 16.542], [0.278, 4.69, 18.737], [8.668, 2.312, 19.882], [1.906, 1.263, 24.367], [8.906, -0.11, 22.9], [5.168, 0.555, 18.99], [1.91, 5.144, 22.901], [1.906, 2.262, 20.554], [8.903, 1.26, 24.374], [3.427, 4.421, 18.665], [5.38, 4.806, 20.764], [7.153, 0.108, 18.674], [1.796, 6.987, 17.398], [5.914, 9.34, 14.596], [5.899, 2.932, 15.328], [9.215, 6.762, 16.975], [9.608, 5.541, 14.808], [1.853, 7.475, 20.311], [3.633, 4.584, 15.912], [9.17, 9.189, 13.243], [6.387, 7.712, 17.962], [2.955, 3.662, 15.773], [1.6, 0.567, 16.567], [10.397, 6.365, 14.497], [8.851, 4.667, 15.025], [8.473, 8.917, 12.363], [3.924, 8.149, 16.955], [6.835, 2.59, 15.929], [0.208, 8.379, 16.559], [1.003, 1.439, 16.063], [4.318, 5.527, 15.985], [4.973, 9.74, 13.766], [10.919, 2.272, 15.528], [9.9, 9.437, 14.119]]}, "run_times": ["melt and quench of 2 cells with the learned potential PET-MAD, 64 runs (167 atoms): 2,798 to 6,594 s each on 4 vCPUs (AMD EPYC, Intel Xeon).", "r²SCAN relaxation, 121 runs (167 atoms): 194 to 1,022 s each on 16 vCPUs (AMD EPYC, Intel Xeon).", "HSE06 single point, 4 runs (167 atoms): 457 to 934 s each on 16 vCPUs (AMD EPYC, Intel Xeon)."]}